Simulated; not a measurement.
{"formula": "La2PbSe", "space_group": "I4_1/amd", "property": "band gap", "method": {"name": "HSE06, without phonons or spin–orbit coupling, but for the values that name the coupling", "program": "dft", "known_error": "In our tests HSE06 closed several narrow gaps, of up to 0.3 eV, and an optical one of 0.75 eV. A zero can also be false where the real crystal has a lower symmetry."}, "notes": ["The calculation keeps the crystal's symmetry, so it could miss a gap that needs orbitals or charges to order, or atoms to pair."], "structure": {"origin_choice": 2, "cell": {"a": 6.372, "c": 12.726}, "sites": [["La", "8e", 0, 0.25, 0.1303], ["Pb", "4a", 0, 0.75, 0.125], ["Se", "4b", 0, 0.25, 0.375]], "relaxed_in": "r²SCAN+rVV10", "starting_structure": "a calculated one from the Alexandria database"}, "values": {"band_gap_eV": 0.0, "band_gap_with_spin_orbit_eV": 0.0}, "ground_state": {"method": "r²SCAN+rVV10", "program": "dft", "energy_above_hull_meV_per_atom": 2, "band_gap_eV": 0.0, "band_gap_with_spin_orbit_eV": 0.0, "magnetic_order": "none"}, "notes_on_the_results": {"notes": ["The valence and conduction bands overlap, by at least 0.47 eV.", "When HSE06 is made self-consistent with spin–orbit coupling, any gap is still under 0.05 eV."]}, "run_times": {"this_property": ["HSE06 single point with band energies (8 atoms, 75 k-points, bands at 8 k-points): 3.5 min on 16 vCPUs (AMD EPYC).", "HSE06+SOC single point with band energies (8 atoms, 75 k-points, bands at 3 k-points): 7.4 min on 32 vCPUs (AMD EPYC).", "Together these used 4.9 vCPU-hours."]}}